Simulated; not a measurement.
{"formula": "Ta6NbMo2", "space_group": "C2/m", "property": "optical response and colour of a metal", "method": {"name": "r²SCAN", "program": "dft", "known_error": "In our tests on 21 metals, its reflectance near 633 nm missed the measured one by 4 percentage points in the median, but by 19 to 28 in copper, TiN and AuAl₂, and in an earlier test by 38 in VN."}, "notes": ["The spectrum is that of independent particles, without local fields or spin–orbit coupling. The free electrons' damping isn't calculated, but taken as 0.1 eV. The transitions between bands are smeared by 0.1 eV, and their lifetimes, which would smooth peaks and dips, are left out.", "A reflectance is a flat surface's at normal incidence, and the colour is that of its mirror reflection in daylight. They and ε are means over polarisations. The film is free-standing and has that mean ε, and the sunlight is AM1.5G. The sphere is far smaller than the wavelength, and a value for a range is a mean over photon energy.", "The lowest plasmon is taken as the first energy at which ε₁ rises through zero with an ε₂ under 2, or under 5 if that zero is sharp. The strongest peak of energy loss can lie far higher. Over 8 eV ε₁ often grazes zero, so the plasmon can be many eV wide, and another zero could have counted. Its energy hasn't been tested against measurement."], "structure": {"cell": {"a": 10.351, "b": 3.243, "c": 9.862, "beta": 108.24}, "sites": [["Ta", "4i", 0.01, 0, 0.3321], ["Ta", "4i", 0.328, 0, 0.1159], ["Ta", "4i", 0.33, 0, 0.4347], ["Nb", "2a", 0, 0, 0], ["Mo", "4i", 0.333, 0, 0.7792]], "relaxed_in": "r²SCAN", "starting_structure": "a calculated one from the Alexandria database"}, "values": {"unscreened_plasma_energy_of_free_electrons_eV": 5.51, "least_unscreened_plasma_energy_over_polarisations_eV": 4.4, "polarisation_of_plasmon_and_onset": "in the direction in which the crystal conducts best", "lowest_plasmon_eV": 22.79, "interband_onset_eV": null, "reflectance_percent": {"450 nm": 52, "550 nm": 52, "633 nm": 54, "650 nm": 55}, "permittivity_at_633_nm": {"ε1": -1.5, "ε2": 19}, "interband_ε2": {"0.5 eV": 107, "0.75 eV": 55, "1 eV": 42, "1.25 eV": 27, "1.5 eV": 20, "2 eV": 19, "3 eV": 19, "5 eV": 18}, "plasmonic_quality_−ε1/ε2_at_633_nm": 0.08, "colour_CIELAB": {"L*": 77, "a*": 2, "b*": 1, "C*": 2}, "sunlight_absorbed_by_an_opaque_piece_percent": 35, "daylight_through_a_10_nm_film_percent": 23, "width_of_hyperbolic_range_eV": 0.0, "absorption_of_a_small_sphere_in_water_um2_per_um3": {"400 to 700 nm": 13, "700 to 1350 nm": 4.6}, "mean_interband_ε2_from_800_to_2500_nm": 44}, "ground_state": {"method": "r²SCAN", "program": "dft", "energy_above_hull_meV_per_atom": 17, "magnetic_order": "none"}, "notes_on_the_results": {"notes": ["The free electrons' plasma energy is 5.51 eV (7.0 along b, 4.7 at 30° from c and 4.4 at 12° from a). The plasmon is given for light polarised in the direction in which the crystal conducts best. That polarisation's ε₁ first rises through zero at 2.20 eV, but with an ε₂ of 19 that is too damped to count as a plasmon. The lowest zero that is sharp, or has little loss, is the plasmon at 22.79 eV.", "Up to 8 eV, the mean ε₂ of the transitions between bands has a local peak of 18 at 5.2 eV. For light polarised in the direction in which the crystal conducts best, the ε₂ of the transitions between bands is already over 1 at 0.3 eV, the lowest energy that is looked at, so no onset is given. A clear window, in which it stays under 1 just above the plasmon, is looked for only where the plasmon lies under 5 eV.", "The absorption of a small sphere of it in water has no strong, clear peak between 0.5 and 5 eV, but rises to 30 μm² per μm³ by 5 eV. The sphere's plasmon needs ε₁ near −3.5 and a small ε₂.", "From 3.52 eV to 4.57 eV, ε₁ is negative for one polarisation and positive for another, and that is the widest of several such stretches. But to count as hyperbolic it has to be larger in size than ε₂ in both, and no such range is 0.05 eV wide. Within that stretch it comes nearest at 4.20 eV, where ε is −1.1 + 14i along b and 1.1 + 15i at 18° from a."]}, "run_times": {"this_property": ["r²SCAN single point with independent-particle optics (9 atoms, 432 k-points, 155 bands, k·p interpolation between the k-points): 64 s on 16 vCPUs (AMD EPYC)."]}}